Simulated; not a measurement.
{"formula": "ZrNiSi", "space_group": "Pnma", "property": "Seebeck coefficient against doping and temperature", "of": {"carriers": "holes"}, "method": {"name": "Boltzmann equation at a constant relaxation time, on r²SCAN's bands with spin–orbit coupling", "program": "The DFT code and BoltzTraP2 26.3.1", "known_error": "In our tests on six undoped semimetals at 300 K, it had the wrong sign in four, and missed the measured coefficients by 9 to 177 μV/K. In later tests with the DFT code on ScAs and WSi₂, whose bands overlap by over 1 eV, it had the right signs, and missed their small coefficients by up to 7 μV/K. Our only test on a doped crystal whose bands overlap by over 0.1 eV in r²SCAN was Cu₃SbSe₄, which is really a semiconductor, and there it missed measured coefficients by up to 340 μV/K."}, "notes": ["BoltzTraP2 interpolated the bands from 800 k-points that symmetry leaves distinct, and misses further points near the edges by about 3 meV.", "Each mass is that of one parabolic band with as many holes and the same conductivity or Seebeck coefficient. Those are of the holes alone, and count the undoped crystal's own among them.", "The values without an axis are for grains of all orientations side by side.", "While one sign of carrier conducts, the coefficient depends on how the relaxation time changes with energy, and not on its length. The second set of values has scattering in proportion to the density of states, which in doped crystals missed measurements by more, nearly always falling short, and sometimes had the wrong sign. Among undoped semimetals it had the measured sign in CoSi, NbP, NbAs, TaAs and ScAs, but on r²SCAN's bands not in Fe₂VAl.", "Doping only moves the Fermi level in the static crystal's bands, which is crude at 10²¹ per cm³. Phonon drag and polarons are left out, and whether the crystal can be so doped or so heated isn't calculated."], "caution": "Some of these results are doubtful; see the notes after them.", "structure": {"cell": {"a": 6.467, "b": 3.799, "c": 7.252}, "sites": [["Zr", "4c", 0.0152, 0.25, 0.187], ["Ni", "4c", 0.1396, 0.25, 0.5613], ["Si", "4c", 0.2747, 0.25, 0.8885]], "relaxed_in": "r²SCAN", "starting_structure": "a calculated one from the Materials Project"}, "values": {"net_doping_per_cm3": [1e+18, 1e+19, 1e+20, 1e+21], "seebeck_coefficient_microvolt_per_K": {"300 K": [-42, -41, -34, 31], "600 K": [-54, -53, -47, 16], "900 K": [-56, -56, -53, -14]}, "seebeck_coefficient_with_scattering_by_density_of_states_microvolt_per_K": {"300 K": [20, 19, 13, -27], "600 K": [2, 1, -1, -28], "900 K": [-12, -12, -13, -26]}, "seebeck_coefficient_by_axis_microvolt_per_K": {"a": {"300 K": [9, 9, 14, 22], "600 K": [-1, -1, 4, 30], "900 K": [-20, -20, -17, 12]}, "b": {"300 K": [-41, -41, -33, 35], "600 K": [-39, -39, -33, 27], "900 K": [-32, -32, -28, 8]}, "c": {"300 K": [-80, -79, -76, 39], "600 K": [-109, -109, -105, -20], "900 K": [-109, -108, -106, -66]}}, "conductivity_over_relaxation_time_1e18_per_ohm_m_s": {"300 K": [28, 28, 26, 29], "600 K": [34, 34, 33, 32], "900 K": [43, 43, 42, 39]}, "conductivity_over_relaxation_time_by_axis_1e18_per_ohm_m_s": {"a": {"300 K": [20, 20, 21, 30], "600 K": [25, 25, 25, 29], "900 K": [30, 30, 30, 31]}, "b": {"300 K": [35, 35, 33, 40], "600 K": [42, 42, 42, 42], "900 K": [52, 52, 52, 51]}, "c": {"300 K": [28, 28, 25, 18], "600 K": [35, 34, 33, 24], "900 K": [46, 46, 44, 36]}}, "undoped_seebeck_coefficient_microvolt_per_K": {"300 K": -42, "600 K": -54, "900 K": -57}, "undoped_seebeck_coefficient_with_scattering_by_density_of_states_microvolt_per_K": {"300 K": 20, "600 K": 2, "900 K": -12}, "undoped_seebeck_coefficient_by_axis_microvolt_per_K": {"a": {"300 K": 9, "600 K": -1, "900 K": -20}, "b": {"300 K": -41, "600 K": -39, "900 K": -32}, "c": {"300 K": -80, "600 K": -109, "900 K": -109}}, "undoped_conductivity_over_relaxation_time_1e18_per_ohm_m_s": {"300 K": 28, "600 K": 34, "900 K": 43}, "undoped_conductivity_over_relaxation_time_by_axis_1e18_per_ohm_m_s": {"a": {"300 K": 20, "600 K": 25, "900 K": 30}, "b": {"300 K": 35, "600 K": 42, "900 K": 52}, "c": {"300 K": 28, "600 K": 35, "900 K": 46}}, "undoped_carriers_of_each_sign_per_cm3": {"300 K": 2.6e+20, "600 K": 4.7e+20, "900 K": 8.5e+20}, "fermi_level_below_the_valence_band_top_eV": {"300 K": [0.21, 0.21, 0.22, 0.33], "600 K": [0.23, 0.23, 0.23, 0.31], "900 K": [0.24, 0.24, 0.24, 0.3]}, "conductivity_mass_in_electron_masses": {"300 K": [0.6, 0.6, 0.63, 1.0], "600 K": [0.85, 0.86, 0.88, 1.2], "900 K": [1.3, 1.3, 1.3, 1.6]}, "seebeck_mass_in_electron_masses": {"300 K": [0.77, 0.78, 0.82, 1.4], "600 K": [1.1, 1.1, 1.1, 1.4], "900 K": [1.4, 1.4, 1.4, 1.6]}, "highest_power_factor_over_relaxation_time_1e10_W_per_m_K2_s": {"300 K": 2.9, "600 K": 0.82}, "doping_at_that_power_factor_per_cm3": {"300 K": 1e+21, "600 K": 1e+21}, "seebeck_coefficient_at_that_power_factor_microvolt_per_K": {"300 K": 31, "600 K": 16}, "overlap_of_these_bands_eV": 0.34}, "ground_state": {"method": "r²SCAN", "program": "dft", "energy_above_hull_meV_per_atom": 0, "magnetic_order": "none"}, "notes_on_the_results": {"notes": ["The undoped crystal's own electrons and holes change the coefficient by 10 μV/K or more up to 10²¹ per cm³ at 300 K, up to 10²¹ at 600 K and up to 10²¹ at 900 K, and the second set's often at heavier doping and lower temperature too. Those values, of which some even have their sign reversed, hang on the overlap, and on giving electrons and holes the same relaxation time. HSE06 gives these bands no gap.", "The bands have an overlap of 0.34 eV, against an overlap of 0.36 eV without spin–orbit coupling. A narrow gap or an overlap can change much with the method, and these results with it.", "Within 0.3 eV of their top, the valence bands have maxima at a point near k = (0.47, 0, 0) (2 valleys). Here k is in the reciprocal axes of the conventional cell. Valleys with a barrier of under 15 meV between them count as one.", "If the real crystal has a gap, even HSE06 may leave it too narrow or closed, since the structure was relaxed without one, which can move the bonds that set it.", "The undoped values hang on the overlap, and the coefficient above all on the assumption that electrons and holes have the same relaxation time. At 300 and 600 K the two sets disagree even in its sign, so the bands alone don't settle it.", "The highest power factor is sought among the dopings of 10¹⁷ to 10²¹ per cm³ that give the coefficient the carriers' own sign, and leave the Fermi level within 0.5 eV of the overlap. At 300 and 600 K it is still rising at one of those limits. At 900 K there is no such doping. At 300 and 600 K its coefficient is under 100 μV/K in size, so the carriers' own conduction of heat would leave a poor thermoelectric.", "The remaining notes are on the crystal's structure and ground state.", "Learned potentials relaxed some other structures of this formula and put them higher, and DFT didn't calculate them, so one may still be lower."]}, "run_times": {"this_property": ["r²SCAN+SOC single point with band energies, 5 runs (12 atoms, 320 k-points): from 27 s (bands at 52 k-points) to 74 s (bands at 254 k-points) on 16 vCPUs (AMD EPYC), summing to 4.4 min.", "BoltzTraP2, band interpolation and Boltzmann transport (12 atoms, 14 bands, 800 irreducible k-points): 25 s on 4 vCPUs (Intel Xeon).", "BoltzTraP2, band interpolation and search for valleys (12 atoms, 14 bands, 800 irreducible k-points): 21 s on 4 vCPUs (Intel Xeon).", "Together these used 73 vCPU-minutes."]}}